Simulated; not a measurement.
{"formula": "SnIrS4", "space_group": "C2/m", "property": "electric field gradients and quadrupole couplings", "method": {"name": "r²SCAN+rVV10", "program": "our DFT code", "known_error": "In our tests on 74 crystals, none a known magnet or with a U, 83 quadrupole couplings lay typically 10% from the measured ones, but small ones can be far off, and in four salts with nearly degenerate d orbitals Fe's Mössbauer splittings were mostly 1.6 to 3 times too large."}, "notes": ["The gradients are for atoms at rest. Vzz is the tensor's principal value of largest size. A coupling is the size of eQVzz/h, for the isotope's tabulated quadrupole moment Q (Stone, IAEA, INDC(NDS)-0833, 2021). A site's number counts its element's sites in the structure's order. The gradients are calculated with harder PAW data than usual, which can change the gradients at elements other than Ir by about a tenth.", "Spin–orbit coupling is left out, which can move the gradients at and beside Sn and Ir. In our tests it moved some heavy elements' by next to nothing, and Bi's in Bi₂Se₃ by over half.", "The gradient at Ir is less sure than the known error says. In our repeats of gradients over 0.3 × 10²¹ V/m² that passed our other checks, our DFT code's and VASP's sizes differed by over a quarter at 17 of 48 sites of Ni and 12 of 44 of Ir, against 4% of all others.", "The gradients are those of the magnetic state, whose order, uneven filling of the orbitals or slight distortion can give a site a gradient or an asymmetry that the structure's symmetry forbids. Where it makes a site's atoms differ, the largest is given. An NQR line leaves out the hyperfine field of that order, which would split it."], "caution": "Some of these results are doubtful; see the notes after them.", "values": {"sites": {"Sn": {"Vzz_1e21_V_per_m2": -7.32, "asymmetry": 0.77}, "S1": {"Vzz_1e21_V_per_m2": -4.43, "asymmetry": 0.44, "isotope": "33S", "quadrupole_coupling_size_MHz": 7.43, "highest_NQR_line_MHz": 3.83}, "S2": {"Vzz_1e21_V_per_m2": -4.02, "asymmetry": 0.31, "isotope": "33S", "quadrupole_coupling_size_MHz": 6.75, "highest_NQR_line_MHz": 3.43}}}, "structure": {"cell": {"a": 11.03, "b": 3.579, "c": 6.31, "beta": 101.22}, "sites": [["Sn", "2a", 0, 0, 0], ["Ir", "2d", 0, 0.5, 0.5], ["S", "4i", 0.1174, 0, 0.3923], ["S", "4i", 0.3732, 0, 0.1543]], "relaxed_in": "r²SCAN+rVV10", "starting_structure": "a calculated one from the Alexandria database"}, "ground_state": {"method": "r²SCAN+rVV10", "program": "our DFT code", "energy_above_hull_meV_per_atom": 92, "magnetic_order": "ferromagnetic", "kind_of_order_is_decided_in_this_method": false}, "notes_on_the_results": {"notes": ["By Löwdin's projections, Ir's d orbitals hold 7.72 electrons, and dxy + dx²−y² − (dxz + dyz)/2 − dz² is −0.06, with z along the axis of Vzz. These counts move charge from anions to cations, so they compare only between sites with like neighbours, and to about 0.03 electron. A positive imbalance makes Vzz more positive, but uneven p orbitals, which aren't counted, often outweigh it.", "At Sn, S1 and S2, a coarser mesh of k-points may change the gradient by up to a quarter, or by 0.04 × 10²¹ V/m² where it is small.", "The remaining notes are on the crystal's structure and ground state.", "DFT often gives a metal weak moments that the real one lacks, so this one's may not be real.", "The moments vanish in a run with spin–orbit coupling, so the magnetic order that is given may exist only without it."]}, "run_times": {"this_property": ["Our DFT code, r²SCAN+rVV10 single point with electric field gradients, 2 runs (6 atoms, spin-polarised, 800 eV cutoff): 3.6 min (3,456 k-points) and 4.0 min (1,600 k-points) on 16 vCPUs.", "Our DFT code, r²SCAN+rVV10 single point (6 atoms, 784 k-points, spin-polarised): 51 s on 16 vCPUs (Intel Xeon).", "Together these used 2.3 vCPU-hours."]}}